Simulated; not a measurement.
{"formula": "Mg3Nb6O11", "space_group": "P-3m1", "property": "surface energy and band edges", "of": {"face": "(0 0 0 1)", "terminations": ["Mg, with Mg at 0.57 Å and 3 O at 1.29 Å beneath it as cut", "Mg, with 3 O at 0.72 Å beneath it as cut"]}, "method": {"name": "r²SCAN on a slab, with HSE06 for the band edges that are marked so", "program": "dft", "known_error": "In our tests on ten faces, ionisation energies were on average 0.4 eV off in HSE06 and 0.8 in r²SCAN, and up to 1.1 and 1.7 too low (MgO), and seven faces' affinities 0.3 and 0.4 eV off on average, and up to 0.9 and 1.2; the surface energy is untested."}, "notes": ["The band edges given are the crystal's own.", "The surface stress is rough: in our test on one face of a metal, it went from 0.8 to 1.9 N/m with the mesh and the thickness.", "The cut breaks 15.8 Mg–O (1.97 to 2.08 Å) bonds per nm², for the two new faces together.", "The slab's two sides differ, so its energy and stress are their means, and any pair of numbers is in the order of the terminations.", "The slab is bare and stoichiometric. A learned potential (PET-OMat) chose its cut and starting positions, from which r²SCAN relaxed it, with its middle held. A reconstruction may have been missed."], "caution": "Some of these results are doubtful; see the notes after them.", "structure": {"cell": {"a": 6.049, "c": 7.467}, "sites": [["Mg", "1a", 0, 0, 0], ["Mg", "2d", "1/3", "2/3", 0.0764], ["Nb", "6i", 0.1544, 0.8456, 0.653], ["O", "2d", "1/3", "2/3", 0.8124], ["O", "3f", 0.5, 0, 0.5], ["O", "6i", 0.1559, 0.8441, 0.1733]], "relaxed_in": "r²SCAN", "starting_structure": "a measured one from the Crystallography Open Database", "slab": {"atoms": 60, "thickness_A": 22.4, "surface_cell": {"a": 6.05, "b": 6.05, "gamma": 120.0}}}, "values": {"mean_surface_energy_J_per_m2": 1.65, "ionisation_energy_eV": [3.59, 3.48], "electron_affinity_eV": [3.09, 2.97], "ionisation_energy_hse06_eV": [3.95, 4.14], "electron_affinity_hse06_eV": [2.72, 2.91], "work_function_eV": [3.46, 3.35], "mean_tensile_surface_stress_averaged_over_directions_N_per_m": -1.3, "outer_atoms_move_out_from_slab_middle_A": [{"Mg": -0.02}, {"Mg": -0.37}]}, "ground_state": {"method": "r²SCAN", "program": "dft", "energy_above_hull_meV_per_atom": 0, "magnetic_order": "none"}, "notes_on_the_results": {"notes": ["The slab has no gap, because its faces have states of their own or charge passes between them. Moments or a larger reconstruction could open a gap and lower the energy.", "HSE06 was run on a mesh that is coarse for a slab with no gap, so its band edges are less sure.", "Another cut of this face gives 1.62 J/m².", "The remaining notes are on the crystal's structure and ground state.", "At its size, the gap in r²SCAN is typically 20 to 40% too narrow, by our tests, and can be under half the real one."]}, "run_times": {"this_property": ["The learned potential PET-OMat, first guess at the structure, which DFT may not use (20 atoms): 9 s on 4 vCPUs (Intel Xeon).", "The learned potential PET-OMat, screening and relaxations of candidate slabs, 3 runs (at most 128 atoms): from 79 s (1 face) to 8.1 min (13 faces) on 16 vCPUs, summing to 12 min.", "r²SCAN single point, 25 runs: from 17 s (20 atoms, 9×9×9 k-mesh) to 28 min (120 atoms, 30 k-points, cell with vacuum) on 16 vCPUs, summing to 2.1 h.", "r²SCAN single point, 5 runs: from 11 s (20 atoms, 5×5×5 k-mesh) to 53 s (40 atoms, 9 k-points, cell with vacuum) on 4 vCPUs (AMD EPYC), summing to 2.6 min.", "r²SCAN single point, 2 runs (200 atoms, 30 k-points, cell with vacuum): 98 min to 1.9 h each on 32 vCPUs (AMD EPYC).", "r²SCAN relaxation in a fixed cell, 14 runs (cell with vacuum): from 81 s (40 atoms, 16 k-points, 6 steps) to 4.8 h (200 atoms, 12 k-points, 7 steps) on 16 vCPUs, summing to 8.2 h.", "HSE06 single point with band energies (20 atoms, 100 k-points, bands at 2 k-points): 99 s on 16 vCPUs (AMD EPYC).", "r²SCAN single point with band energies (20 atoms, 100 k-points, bands at 1 k-point): 12 s on 4 vCPUs (AMD EPYC).", "r²SCAN single point with band energies (60 atoms, 20 k-points, bands at 16 k-points, cell with vacuum): 2.4 min on 16 vCPUs (AMD EPYC).", "HSE06 single point, 3 runs (cell with vacuum): from 7.1 min (40 atoms, 16 k-points) to 7.1 h (60 atoms, 16 k-points) on 16 vCPUs (AMD EPYC), summing to 7.4 h.", "HSE06 single point, 2 runs (cell with vacuum): 29 min (80 atoms, 8 k-points) and 55 min (120 atoms, 6 k-points) on 32 vCPUs (AMD EPYC).", "Together these used 445 vCPU-hours.", "These runs were for 6 cuts of its faces together."]}}